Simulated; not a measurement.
{"series": "dissociative adsorption, as the reaction changes (crystal: Si; face: (001)-2×1; cover of the other sites: none; a guest atom: with one Sb atom just under the site; at the two atoms of one dimer (bare Si and bare Si))", "what_changes": "the reaction", "about": "These values are gathered from the members' own records, and the series may have further members that aren't given here. A pair of members is compared in the methods that have both. The methods disagree on it if two put it in opposite orders, each by more than any stated margin, and it's otherwise too close to tell if one is within that margin. Signs are counted likewise. A percentage is null where the mean size is within the margin. Agreement between methods doesn't show that they're right.", "quantities": [{"quantity": "the barrier from the lowest earlier minimum on the surface to the saddle, in eV", "methods_and_checks": ["Plane-wave PAW DFT on slabs in the DFT code, with no zero-point terms. A learned potential proposed the structures, r²SCAN+rVV10 converged them, and any other method is a single point on those. This sort of step missed our check against measurements. Against 3 measured activation energies of hydrides' and HCl's sticking on Si(001) and Ge(001), with zero-point terms added and the lowest of our mechanisms for each, r²SCAN+rVV10 was off by 0.33 eV on average (98% of their mean size), and too low in each. On the same structures the error was 0.26 eV (77%) in HSE06-D3(BJ), 0.21 eV (62%) in rev-vdW-DF2, 0.19 eV (57%) in RPBE. An apparent activation energy of sticking is only a rough measure of the saddle's energy from the gas. RPBE has no dispersion term, so can put a state that dispersion binds, as it does a large adsorbed molecule, far too high. The methods' agreement is therefore also counted without it."], "members": [{"member": "AsH₃(g) → AsH₂* + H*", "note": "Its own record lists a doubt. The program warned of one of its states in HSE06-D3(BJ), rev-vdW-DF2 and RPBE.", "r²SCAN+rVV10": 0.69, "HSE06-D3(BJ)": 0.79, "rev-vdW-DF2": 0.66, "RPBE": 0.62}, {"member": "BH₃(g) → BH₂* + H*", "note": "Its own record lists a doubt. In its lowest product a fragment is also bonded to a further atom of the surface, and other members may have missed such a form.", "r²SCAN+rVV10": 0.09, "HSE06-D3(BJ)": 0.1, "rev-vdW-DF2": 0.08, "RPBE": 0.09}, {"member": "GeH₄(g) → GeH₃* + H*", "note": "Its own record lists a doubt.", "r²SCAN+rVV10": 0.4, "HSE06-D3(BJ)": 0.41, "rev-vdW-DF2": 0.42, "RPBE": 0.41}, {"member": "PH₃(g) → PH₂* + H*", "note": "Its own record lists a doubt.", "r²SCAN+rVV10": 0.77, "HSE06-D3(BJ)": 0.88, "rev-vdW-DF2": 0.76, "RPBE": 0.73}, {"member": "SiH₂Cl₂(g) → SiHCl₂* + H*", "note": "Its own record lists a doubt.", "r²SCAN+rVV10": 0.23, "HSE06-D3(BJ)": 0.26, "rev-vdW-DF2": 0.28, "RPBE": 0.31}, {"member": "SiH₃CH₃(g) → SiH₂CH₃* + H*", "note": "Its own record lists a doubt.", "r²SCAN+rVV10": 0.34, "HSE06-D3(BJ)": 0.38, "rev-vdW-DF2": 0.41, "RPBE": 0.4}, {"member": "SiH₄(g) → SiH₃* + H*", "note": "Its own record lists a doubt. The program warned of one of its states in HSE06-D3(BJ).", "r²SCAN+rVV10": 0.33, "HSE06-D3(BJ)": 0.39, "rev-vdW-DF2": 0.41, "RPBE": 0.39}, {"member": "Si₂H₆(g) → Si₂H₅* + H*", "note": "Its own record lists a doubt. The program warned of one of its states in HSE06-D3(BJ).", "r²SCAN+rVV10": 0.32, "HSE06-D3(BJ)": 0.41, "rev-vdW-DF2": 0.4, "RPBE": 0.21}], "agreement": {"margin": 0.03, "all methods but RPBE": {"on_each_member's_sign": {"agree": 8, "disagree": 0}, "on_each_pair's_order": {"agree": 22, "disagree": 0, "too_close_to_tell": 6}}, "all methods": {"on_each_member's_sign": {"agree": 8, "disagree": 0}, "on_each_pair's_order": {"agree": 21, "disagree": 1, "too_close_to_tell": 6}}, "HSE06-D3(BJ) against r²SCAN+rVV10": {"on_each_member's_sign": {"agree": 8, "disagree": 0}, "on_each_pair's_order": {"agree": 22, "disagree": 0, "too_close_to_tell": 6}, "mean_difference": 0.0562, "mean_absolute_difference_as_percent_of_the_mean_size": 14.2, "mean_absolute_difference_in_changes_between_members_as_percent_of_their_mean_size": 18.5}, "rev-vdW-DF2 against r²SCAN+rVV10": {"on_each_member's_sign": {"agree": 8, "disagree": 0}, "on_each_pair's_order": {"agree": 22, "disagree": 0, "too_close_to_tell": 6}, "mean_difference": 0.0312, "mean_absolute_difference_as_percent_of_the_mean_size": 11.0, "mean_absolute_difference_in_changes_between_members_as_percent_of_their_mean_size": 20.4}, "RPBE against r²SCAN+rVV10": {"on_each_member's_sign": {"agree": 8, "disagree": 0}, "on_each_pair's_order": {"agree": 22, "disagree": 1, "too_close_to_tell": 5}, "mean_difference": -0.00125, "mean_absolute_difference_as_percent_of_the_mean_size": 13.6, "mean_absolute_difference_in_changes_between_members_as_percent_of_their_mean_size": 31.3}}}, {"quantity": "the largest rise on the whole way from the reactants to the products, any desorption included, in eV", "methods_and_checks": ["Plane-wave PAW DFT on slabs in the DFT code, with no zero-point terms. A learned potential proposed the structures, r²SCAN+rVV10 converged them, and any other method is a single point on those. This sort of step missed our check against measurements. Against 3 measured activation energies of hydrides' and HCl's sticking on Si(001) and Ge(001), with zero-point terms added and the lowest of our mechanisms for each, r²SCAN+rVV10 was off by 0.33 eV on average (98% of their mean size), and too low in each. On the same structures the error was 0.26 eV (77%) in HSE06-D3(BJ), 0.21 eV (62%) in rev-vdW-DF2, 0.19 eV (57%) in RPBE. An apparent activation energy of sticking is only a rough measure of the saddle's energy from the gas. RPBE has no dispersion term, so can put a state that dispersion binds, as it does a large adsorbed molecule, far too high. The methods' agreement is therefore also counted without it."], "members": [{"member": "AsH₃(g) → AsH₂* + H*", "note": "Its own record lists a doubt. The program warned of one of its states in HSE06-D3(BJ), rev-vdW-DF2 and RPBE.", "r²SCAN+rVV10": 0.69, "HSE06-D3(BJ)": 0.79, "rev-vdW-DF2": 0.66, "RPBE": 0.62}, {"member": "BH₃(g) → BH₂* + H*", "note": "Its own record lists a doubt. In its lowest product a fragment is also bonded to a further atom of the surface, and other members may have missed such a form.", "r²SCAN+rVV10": 0.09, "HSE06-D3(BJ)": 0.1, "rev-vdW-DF2": 0.08, "RPBE": 0.09}, {"member": "GeH₄(g) → GeH₃* + H*", "note": "Its own record lists a doubt.", "r²SCAN+rVV10": 0.4, "HSE06-D3(BJ)": 0.41, "rev-vdW-DF2": 0.42, "RPBE": 0.41}, {"member": "PH₃(g) → PH₂* + H*", "note": "Its own record lists a doubt.", "r²SCAN+rVV10": 0.77, "HSE06-D3(BJ)": 0.88, "rev-vdW-DF2": 0.76, "RPBE": 0.73}, {"member": "SiH₂Cl₂(g) → SiHCl₂* + H*", "note": "Its own record lists a doubt.", "r²SCAN+rVV10": 0.23, "HSE06-D3(BJ)": 0.26, "rev-vdW-DF2": 0.28, "RPBE": 0.48}, {"member": "SiH₃CH₃(g) → SiH₂CH₃* + H*", "note": "Its own record lists a doubt.", "r²SCAN+rVV10": 0.34, "HSE06-D3(BJ)": 0.38, "rev-vdW-DF2": 0.41, "RPBE": 0.4}, {"member": "SiH₄(g) → SiH₃* + H*", "note": "Its own record lists a doubt. The program warned of one of its states in HSE06-D3(BJ).", "r²SCAN+rVV10": 0.33, "HSE06-D3(BJ)": 0.39, "rev-vdW-DF2": 0.41, "RPBE": 0.45}, {"member": "Si₂H₆(g) → Si₂H₅* + H*", "note": "Its own record lists a doubt. The program warned of one of its states in HSE06-D3(BJ).", "r²SCAN+rVV10": 0.32, "HSE06-D3(BJ)": 0.41, "rev-vdW-DF2": 0.4, "RPBE": 0.39}], "agreement": {"margin": 0.03, "all methods but RPBE": {"on_each_member's_sign": {"agree": 8, "disagree": 0}, "on_each_pair's_order": {"agree": 22, "disagree": 0, "too_close_to_tell": 6}}, "all methods": {"on_each_member's_sign": {"agree": 8, "disagree": 0}, "on_each_pair's_order": {"agree": 18, "disagree": 4, "too_close_to_tell": 6}}, "HSE06-D3(BJ) against r²SCAN+rVV10": {"on_each_member's_sign": {"agree": 8, "disagree": 0}, "on_each_pair's_order": {"agree": 22, "disagree": 0, "too_close_to_tell": 6}, "mean_difference": 0.0562, "mean_absolute_difference_as_percent_of_the_mean_size": 14.2, "mean_absolute_difference_in_changes_between_members_as_percent_of_their_mean_size": 18.5}, "rev-vdW-DF2 against r²SCAN+rVV10": {"on_each_member's_sign": {"agree": 8, "disagree": 0}, "on_each_pair's_order": {"agree": 22, "disagree": 0, "too_close_to_tell": 6}, "mean_difference": 0.0312, "mean_absolute_difference_as_percent_of_the_mean_size": 11.0, "mean_absolute_difference_in_changes_between_members_as_percent_of_their_mean_size": 20.4}, "RPBE against r²SCAN+rVV10": {"on_each_member's_sign": {"agree": 8, "disagree": 0}, "on_each_pair's_order": {"agree": 18, "disagree": 4, "too_close_to_tell": 6}, "mean_difference": 0.05, "mean_absolute_difference_as_percent_of_the_mean_size": 19.6, "mean_absolute_difference_in_changes_between_members_as_percent_of_their_mean_size": 45.1}}}, {"quantity": "the saddle's energy from the gas, in eV", "methods_and_checks": ["Plane-wave PAW DFT on slabs in the DFT code, with no zero-point terms. A learned potential proposed the structures, r²SCAN+rVV10 converged them, and any other method is a single point on those. This sort of step missed our check against measurements. Against 3 measured activation energies of hydrides' and HCl's sticking on Si(001) and Ge(001), with zero-point terms added and the lowest of our mechanisms for each, r²SCAN+rVV10 was off by 0.33 eV on average (98% of their mean size), and too low in each. On the same structures the error was 0.26 eV (77%) in HSE06-D3(BJ), 0.21 eV (62%) in rev-vdW-DF2, 0.19 eV (57%) in RPBE. An apparent activation energy of sticking is only a rough measure of the saddle's energy from the gas. RPBE has no dispersion term, so can put a state that dispersion binds, as it does a large adsorbed molecule, far too high. The methods' agreement is therefore also counted without it."], "members": [{"member": "AsH₃(g) → AsH₂* + H*", "note": "Its own record lists a doubt. The program warned of one of its states in HSE06-D3(BJ), rev-vdW-DF2 and RPBE.", "r²SCAN+rVV10": -0.32, "HSE06-D3(BJ)": -0.41, "rev-vdW-DF2": -0.19, "RPBE": 0.22}, {"member": "BH₃(g) → BH₂* + H*", "note": "Its own record lists a doubt. In its lowest product a fragment is also bonded to a further atom of the surface, and other members may have missed such a form. The program warned of one of its states in HSE06-D3(BJ).", "r²SCAN+rVV10": -1.95, "HSE06-D3(BJ)": -1.92, "rev-vdW-DF2": -1.66, "RPBE": -1.37}, {"member": "GeH₄(g) → GeH₃* + H*", "note": "Its own record lists a doubt. The program warned of one of its states in HSE06-D3(BJ).", "r²SCAN+rVV10": -0.07, "HSE06-D3(BJ)": -0.18, "rev-vdW-DF2": 0.07, "RPBE": 0.39}, {"member": "PH₃(g) → PH₂* + H*", "note": "Its own record lists a doubt. The program warned of one of its states in HSE06-D3(BJ).", "r²SCAN+rVV10": -0.55, "HSE06-D3(BJ)": -0.61, "rev-vdW-DF2": -0.33, "RPBE": 0.04}, {"member": "SiH₂Cl₂(g) → SiHCl₂* + H*", "note": "Its own record lists a doubt. The program warned of one of its states in HSE06-D3(BJ).", "r²SCAN+rVV10": -0.17, "HSE06-D3(BJ)": -0.31, "rev-vdW-DF2": -0.02, "RPBE": 0.48}, {"member": "SiH₃CH₃(g) → SiH₂CH₃* + H*", "note": "Its own record lists a doubt. The program warned of one of its states in HSE06-D3(BJ).", "r²SCAN+rVV10": -0.25, "HSE06-D3(BJ)": -0.36, "rev-vdW-DF2": -0.06, "RPBE": 0.37}, {"member": "SiH₄(g) → SiH₃* + H*", "note": "Its own record lists a doubt. The program warned of one of its states in HSE06-D3(BJ).", "r²SCAN+rVV10": -0.02, "HSE06-D3(BJ)": -0.04, "rev-vdW-DF2": 0.09, "RPBE": 0.45}, {"member": "Si₂H₆(g) → Si₂H₅* + H*", "note": "Its own record lists a doubt. The program warned of one of its states in HSE06-D3(BJ).", "r²SCAN+rVV10": -0.28, "HSE06-D3(BJ)": -0.37, "rev-vdW-DF2": -0.18, "RPBE": 0.39}], "agreement": {"margin": 0.03, "all methods but RPBE": {"on_each_member's_sign": {"agree": 5, "disagree": 2, "too_close_to_tell": 1}, "on_each_pair's_order": {"agree": 25, "disagree": 0, "too_close_to_tell": 3}}, "all methods": {"on_each_member's_sign": {"agree": 1, "disagree": 7}, "on_each_pair's_order": {"agree": 21, "disagree": 1, "too_close_to_tell": 6}}, "HSE06-D3(BJ) against r²SCAN+rVV10": {"on_each_member's_sign": {"agree": 7, "disagree": 0, "too_close_to_tell": 1}, "on_each_pair's_order": {"agree": 27, "disagree": 0, "too_close_to_tell": 1}, "mean_difference": -0.0737, "mean_absolute_difference_as_percent_of_the_mean_size": 18.0, "mean_absolute_difference_in_changes_between_members_as_percent_of_their_mean_size": 10.9}, "rev-vdW-DF2 against r²SCAN+rVV10": {"on_each_member's_sign": {"agree": 5, "disagree": 1, "too_close_to_tell": 2}, "on_each_pair's_order": {"agree": 25, "disagree": 0, "too_close_to_tell": 3}, "mean_difference": 0.166, "mean_absolute_difference_as_percent_of_the_mean_size": 36.8, "mean_absolute_difference_in_changes_between_members_as_percent_of_their_mean_size": 12.6}, "RPBE against r²SCAN+rVV10": {"on_each_member's_sign": {"agree": 1, "disagree": 6, "too_close_to_tell": 1}, "on_each_pair's_order": {"agree": 23, "disagree": 1, "too_close_to_tell": 4}, "mean_difference": 0.573, "mean_absolute_difference_as_percent_of_the_mean_size": 126.9, "mean_absolute_difference_in_changes_between_members_as_percent_of_their_mean_size": 16.0}}}, {"quantity": "the adsorption energy, in eV", "methods_and_checks": ["Plane-wave PAW DFT on slabs in the DFT code, with no zero-point terms. A learned potential proposed the structures, r²SCAN+rVV10 converged them, and any other method is a single point on those. This sort of step missed our check against measurements. Against 3 measured activation energies of hydrides' and HCl's sticking on Si(001) and Ge(001), with zero-point terms added and the lowest of our mechanisms for each, r²SCAN+rVV10 was off by 0.33 eV on average (98% of their mean size), and too low in each. On the same structures the error was 0.26 eV (77%) in HSE06-D3(BJ), 0.21 eV (62%) in rev-vdW-DF2, 0.19 eV (57%) in RPBE. An apparent activation energy of sticking is only a rough measure of the saddle's energy from the gas. RPBE has no dispersion term, so can put a state that dispersion binds, as it does a large adsorbed molecule, far too high. The methods' agreement is therefore also counted without it."], "members": [{"member": "AsH₃(g) → AsH₂* + H*", "note": "Its own record lists a doubt. The program warned of one of its states in HSE06-D3(BJ).", "r²SCAN+rVV10": -1.01, "HSE06-D3(BJ)": -1.2, "rev-vdW-DF2": -0.86, "RPBE": -0.4}, {"member": "BH₃(g) → BH₂* + H*", "note": "Its own record lists a doubt. In its lowest product a fragment is also bonded to a further atom of the surface, and other members may have missed such a form. The program warned of one of its states in HSE06-D3(BJ).", "r²SCAN+rVV10": -2.04, "HSE06-D3(BJ)": -2.02, "rev-vdW-DF2": -1.74, "RPBE": -1.46}, {"member": "GeH₄(g) → GeH₃* + H*", "note": "Its own record lists a doubt. The program warned of one of its states in HSE06-D3(BJ).", "r²SCAN+rVV10": -0.47, "HSE06-D3(BJ)": -0.59, "rev-vdW-DF2": -0.35, "RPBE": -0.01}, {"member": "PH₃(g) → PH₂* + H*", "note": "Its own record lists a doubt. The program warned of one of its states in HSE06-D3(BJ).", "r²SCAN+rVV10": -1.32, "HSE06-D3(BJ)": -1.49, "rev-vdW-DF2": -1.09, "RPBE": -0.69}, {"member": "SiH₂Cl₂(g) → SiHCl₂* + H*", "note": "Its own record lists a doubt. The program warned of one of its states in HSE06-D3(BJ).", "r²SCAN+rVV10": -0.4, "HSE06-D3(BJ)": -0.57, "rev-vdW-DF2": -0.3, "RPBE": 0.17}, {"member": "SiH₃CH₃(g) → SiH₂CH₃* + H*", "note": "Its own record lists a doubt. The program warned of one of its states in HSE06-D3(BJ).", "r²SCAN+rVV10": -0.59, "HSE06-D3(BJ)": -0.74, "rev-vdW-DF2": -0.46, "RPBE": -0.03}, {"member": "SiH₄(g) → SiH₃* + H*", "note": "Its own record lists a doubt. The program warned of one of its states in HSE06-D3(BJ).", "r²SCAN+rVV10": -0.35, "HSE06-D3(BJ)": -0.43, "rev-vdW-DF2": -0.32, "RPBE": 0.05}, {"member": "Si₂H₆(g) → Si₂H₅* + H*", "note": "Its own record lists a doubt. The program warned of one of its states in HSE06-D3(BJ).", "r²SCAN+rVV10": -0.59, "HSE06-D3(BJ)": -0.78, "rev-vdW-DF2": -0.57, "RPBE": 0.17}], "agreement": {"margin": 0.03, "all methods but RPBE": {"on_each_member's_sign": {"agree": 8, "disagree": 0}, "on_each_pair's_order": {"agree": 24, "disagree": 0, "too_close_to_tell": 4}}, "all methods": {"on_each_member's_sign": {"agree": 3, "disagree": 3, "too_close_to_tell": 2}, "on_each_pair's_order": {"agree": 20, "disagree": 4, "too_close_to_tell": 4}}, "HSE06-D3(BJ) against r²SCAN+rVV10": {"on_each_member's_sign": {"agree": 8, "disagree": 0}, "on_each_pair's_order": {"agree": 26, "disagree": 0, "too_close_to_tell": 2}, "mean_difference": -0.131, "mean_absolute_difference_as_percent_of_the_mean_size": 16.1, "mean_absolute_difference_in_changes_between_members_as_percent_of_their_mean_size": 12.1}, "rev-vdW-DF2 against r²SCAN+rVV10": {"on_each_member's_sign": {"agree": 8, "disagree": 0}, "on_each_pair's_order": {"agree": 25, "disagree": 0, "too_close_to_tell": 3}, "mean_difference": 0.135, "mean_absolute_difference_as_percent_of_the_mean_size": 16.0, "mean_absolute_difference_in_changes_between_members_as_percent_of_their_mean_size": 17.3}, "RPBE against r²SCAN+rVV10": {"on_each_member's_sign": {"agree": 3, "disagree": 3, "too_close_to_tell": 2}, "on_each_pair's_order": {"agree": 22, "disagree": 3, "too_close_to_tell": 3}, "mean_difference": 0.571, "mean_absolute_difference_as_percent_of_the_mean_size": 67.5, "mean_absolute_difference_in_changes_between_members_as_percent_of_their_mean_size": 19.6}}}, {"quantity": "the reaction energy, in eV", "methods_and_checks": ["Plane-wave PAW DFT on slabs in the DFT code, with no zero-point terms. A learned potential proposed the structures, r²SCAN+rVV10 converged them, and any other method is a single point on those. This sort of step missed our check against measurements. Against 3 measured activation energies of hydrides' and HCl's sticking on Si(001) and Ge(001), with zero-point terms added and the lowest of our mechanisms for each, r²SCAN+rVV10 was off by 0.33 eV on average (98% of their mean size), and too low in each. On the same structures the error was 0.26 eV (77%) in HSE06-D3(BJ), 0.21 eV (62%) in rev-vdW-DF2, 0.19 eV (57%) in RPBE. An apparent activation energy of sticking is only a rough measure of the saddle's energy from the gas. RPBE has no dispersion term, so can put a state that dispersion binds, as it does a large adsorbed molecule, far too high. The methods' agreement is therefore also counted without it."], "members": [{"member": "AsH₃(g) → AsH₂* + H*", "note": "Its own record lists a doubt. The program warned of one of its states in HSE06-D3(BJ).", "r²SCAN+rVV10": -2.49, "HSE06-D3(BJ)": -2.59, "rev-vdW-DF2": -2.17, "RPBE": -1.83}, {"member": "BH₃(g) → BH₂* + H*", "note": "Its own record lists a doubt. In its lowest product a fragment is also bonded to a further atom of the surface, and other members may have missed such a form. The program warned of one of its states in HSE06-D3(BJ).", "r²SCAN+rVV10": -2.52, "HSE06-D3(BJ)": -2.44, "rev-vdW-DF2": -2.2, "RPBE": -1.85}, {"member": "GeH₄(g) → GeH₃* + H*", "note": "Its own record lists a doubt. The program warned of one of its states in HSE06-D3(BJ).", "r²SCAN+rVV10": -2.47, "HSE06-D3(BJ)": -2.57, "rev-vdW-DF2": -2.17, "RPBE": -1.82}, {"member": "PH₃(g) → PH₂* + H*", "note": "Its own record lists a doubt. The program warned of one of its states in HSE06-D3(BJ).", "r²SCAN+rVV10": -2.32, "HSE06-D3(BJ)": -2.36, "rev-vdW-DF2": -1.99, "RPBE": -1.65}, {"member": "SiH₂Cl₂(g) → SiHCl₂* + H*", "note": "Its own record lists a doubt. The program warned of one of its states in HSE06-D3(BJ).", "r²SCAN+rVV10": -2.5, "HSE06-D3(BJ)": -2.67, "rev-vdW-DF2": -2.22, "RPBE": -1.61}, {"member": "SiH₃CH₃(g) → SiH₂CH₃* + H*", "note": "Its own record lists a doubt. The program warned of one of its states in HSE06-D3(BJ).", "r²SCAN+rVV10": -2.41, "HSE06-D3(BJ)": -2.53, "rev-vdW-DF2": -2.12, "RPBE": -1.68}, {"member": "SiH₄(g) → SiH₃* + H*", "note": "Its own record lists a doubt. The program warned of one of its states in HSE06-D3(BJ).", "r²SCAN+rVV10": -2.33, "HSE06-D3(BJ)": -2.43, "rev-vdW-DF2": -2.03, "RPBE": -1.71}, {"member": "Si₂H₆(g) → Si₂H₅* + H*", "note": "Its own record lists a doubt. The program warned of one of its states in HSE06-D3(BJ).", "r²SCAN+rVV10": -2.65, "HSE06-D3(BJ)": -2.85, "rev-vdW-DF2": -2.33, "RPBE": -1.64}], "agreement": {"margin": 0.03, "all methods but RPBE": {"on_each_member's_sign": {"agree": 8, "disagree": 0}, "on_each_pair's_order": {"agree": 19, "disagree": 2, "too_close_to_tell": 7}}, "all methods": {"on_each_member's_sign": {"agree": 8, "disagree": 0}, "on_each_pair's_order": {"agree": 7, "disagree": 13, "too_close_to_tell": 8}}, "HSE06-D3(BJ) against r²SCAN+rVV10": {"on_each_member's_sign": {"agree": 8, "disagree": 0}, "on_each_pair's_order": {"agree": 19, "disagree": 2, "too_close_to_tell": 7}, "mean_difference": -0.0937, "mean_absolute_difference_as_percent_of_the_mean_size": 4.6, "mean_absolute_difference_in_changes_between_members_as_percent_of_their_mean_size": 75.2}, "rev-vdW-DF2 against r²SCAN+rVV10": {"on_each_member's_sign": {"agree": 8, "disagree": 0}, "on_each_pair's_order": {"agree": 21, "disagree": 0, "too_close_to_tell": 7}, "mean_difference": 0.307, "mean_absolute_difference_as_percent_of_the_mean_size": 12.5, "mean_absolute_difference_in_changes_between_members_as_percent_of_their_mean_size": 16.3}, "RPBE against r²SCAN+rVV10": {"on_each_member's_sign": {"agree": 8, "disagree": 0}, "on_each_pair's_order": {"agree": 9, "disagree": 8, "too_close_to_tell": 11}, "mean_difference": 0.738, "mean_absolute_difference_as_percent_of_the_mean_size": 30.0, "mean_absolute_difference_in_changes_between_members_as_percent_of_their_mean_size": 116.6}}}]}